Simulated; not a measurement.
{"formula": "SiSeS", "space_group": "C2/m", "property": "infrared spectrum", "method": {"name": "r²SCAN+rVV10, from the harmonic vibrations at Γ and the Born charges, with the response to a field in r²SCAN", "program": "dft", "known_error": "In our tests of r²SCAN on 200 measured infrared and Raman lines of 41 crystals, half of the frequencies were within 1.6% and nine in ten within 7%, soft ones worst, but no intensity was compared with a measurement."}, "notes": ["By symmetry, the optical modes are 5Ag + 4Bg, seen in Raman spectra alone; and 2Au + 4Bu, seen in infrared spectra alone.", "The lines are at their harmonic, transverse frequencies. Stability away from Γ wasn't calculated. Intensities are areas, averaged over directions and for a mole of the formula as it's written. A relative one has the largest as 100, and is null where symmetry forbids the line. Brackets give the direction of the field that is absorbed. Only the main shares of the kinetic energy are given. A line with no motion named may still stretch bonds.", "The remaining notes are on the crystal's structure and ground state.", "The gap in r²SCAN+rVV10 is typically 20 to 30% too narrow, by our tests."], "structure": {"cell": {"a": 11.296, "b": 5.684, "c": 5.688, "beta": 120.38}, "sites": [["Si", "4g", 0, 0.2439, 0], ["Se", "4i", 0.3734, 0, 0.6543], ["S", "4i", 0.1137, 0, 0.9046]], "relaxed_in": "r²SCAN+rVV10", "starting_structure": "a calculated one from the Open Quantum Materials Database"}, "values": {"infrared_active_lines": 6, "strongest_line_cm-1": 437, "its_intensity_km_per_mol": 831, "total_intensity_km_per_mol": 1051, "highest_polar_longitudinal_frequency_cm-1": 584, "lines": [{"frequency_cm-1": 61, "symmetry": "Ag", "relative_intensity": null, "raman_active": true, "kinetic_energy": "Se 83%, S 17%"}, {"frequency_cm-1": 120, "symmetry": "Ag", "relative_intensity": null, "raman_active": true, "kinetic_energy": "S 83%, Se 17%"}, {"frequency_cm-1": 125, "symmetry": "Bg", "relative_intensity": null, "raman_active": true, "kinetic_energy": "Se 81%, Si 19%"}, {"frequency_cm-1": 135, "symmetry": "Bu (⊥ b)", "relative_intensity": 0, "raman_active": false, "kinetic_energy": "Se 43%, S 36%, Si 22%"}, {"frequency_cm-1": 166, "symmetry": "Bu (⊥ b)", "relative_intensity": 0, "raman_active": false, "kinetic_energy": "S 75%, Se 24%"}, {"frequency_cm-1": 167, "symmetry": "Bg", "relative_intensity": null, "raman_active": true, "kinetic_energy": "S 54%, Si 46%"}, {"frequency_cm-1": 227, "symmetry": "Ag", "relative_intensity": null, "raman_active": true, "kinetic_energy": "Se 92%"}, {"frequency_cm-1": 272, "symmetry": "Au (∥ b)", "relative_intensity": 3, "raman_active": false, "kinetic_energy": "S 44%, Se 42%"}, {"frequency_cm-1": 349, "symmetry": "Bg", "relative_intensity": null, "raman_active": true, "kinetic_energy": "Si 81%, Se 19%", "motion": "stretches Si–Se"}, {"frequency_cm-1": 375, "symmetry": "Ag", "relative_intensity": null, "raman_active": true, "kinetic_energy": "S 74%, Si 20%"}, {"frequency_cm-1": 428, "symmetry": "Bg", "relative_intensity": null, "raman_active": true, "kinetic_energy": "Si 54%, S 46%", "motion": "stretches Si–S"}, {"frequency_cm-1": 437, "symmetry": "Au (∥ b)", "relative_intensity": 100, "raman_active": false, "kinetic_energy": "Si 66%, S 33%", "motion": "stretches Si–S"}, {"frequency_cm-1": 471, "symmetry": "Bu (⊥ b)", "relative_intensity": 13, "raman_active": false, "kinetic_energy": "Si 79%, Se 20%", "motion": "stretches Si–Se"}, {"frequency_cm-1": 570, "symmetry": "Bu (⊥ b)", "relative_intensity": 11, "raman_active": false, "kinetic_energy": "Si 58%, S 42%", "motion": "stretches Si–S"}, {"frequency_cm-1": 574, "symmetry": "Ag", "relative_intensity": null, "raman_active": true, "kinetic_energy": "Si 74%, S 24%", "motion": "stretches Si–S and Si–Se"}]}, "ground_state": {"method": "r²SCAN+rVV10", "program": "dft", "energy_above_hull_meV_per_atom": 15, "magnetic_order": "none"}, "notes_on_the_results": {"notes": ["The Born charges, as means over directions and each element's atoms, are 2.37 for Si, −1.06 for Se and −1.31 for S."]}, "run_times": {"this_property": ["r²SCAN+rVV10 finite-difference Γ-point phonons with their ground state (6 atoms, 120 k-points): 33 s on 16 vCPUs (AMD EPYC).", "r²SCAN DFPT permittivity and Born charges with their ground state (6 atoms, 120 k-points, further k-points of its own for the field's response): 9 s on 16 vCPUs (AMD EPYC).", "Together these used 11 vCPU-minutes."]}}